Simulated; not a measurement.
{"series": "SiH2I2* → SiHI2* + H* on CoSi(100)", "what_changes": "the layer that covers the face", "about": "These values are gathered from the members' own records, and the series may have further members that aren't given here. A pair of members is compared in the methods that have both. The methods disagree on it if two put it in opposite orders, each by more than any stated margin, and it's otherwise too close to tell if one is within that margin. Signs are counted likewise. A percentage is null where the mean size is within the margin. Agreement between methods doesn't show that they're right.", "quantities": [{"quantity": "the top above the free molecule, in eV", "methods_and_checks": ["Plane-wave PAW DFT. rev-vdW-DF2 made the structures and vibrations, from starts that learned potentials proposed, and r²SCAN+rVV10, optB88-vdW and RPBE are single points on those structures. optB88-vdW is close kin to rev-vdW-DF2, so their agreement shows little. RPBE has no dispersion, so it binds large fragments too weakly, to the slab and to each other. A star marks what is adsorbed. Energies are electronic, with no zero-point energy unless they say so. PET-MAD ran with D3 dispersion. A covered cell keeps its whole layer, and no barrier to getting through that is counted. Against 15 barriers of small molecules on Ru, Rh, Ir and NiAl, derived from measurements (three are those of functionals that match molecular beams, one of them RPBE), the mean absolute error was 0.41 eV (46% of the mean size) in rev-vdW-DF2, 0.50 (55%) in r²SCAN+rVV10, 0.35 (39%) in optB88-vdW and 0.16 (18%) in RPBE. On average rev-vdW-DF2 put the 7 from the gas 0.56 eV (77%) too low, the 5 splittings on the surface 0.29 eV (31%) too low and the 3 recombinations 0.28 eV (22%) too high. In rev-vdW-DF2, 29 differences between them of over 0.2 eV (0.87 on average) were 58% off, and 86% had the right sign. So rev-vdW-DF2 missed our pass mark (0.2 eV and 25%, with differences under 50% off and 85% right in sign). RPBE met it. Trends between faces are barely tested. No measured case had a halogen, a precursor or a large ligand, or was on Mo or a silicide. That check is of clean faces. Among spectators only two values were checked, water's binding among O on Ru and CO's barrier to burning among O on Rh (with 0.44 of a layer, against the measured 0.5), and the mean absolute error was 0.18 eV (20% of the mean size) in rev-vdW-DF2, 0.33 (37%) in r²SCAN+rVV10, 0.18 (21%) in optB88-vdW and 0.27 (30%) in RPBE. These are too few for a pass."], "members": [{"member": "none", "note": "The Si–H distance is already 2.03 Å in the minimum before this saddle, which is past what counts as a bond. ", "rev-vdW-DF2": -1.89, "r²SCAN+rVV10": -2.0, "optB88-vdW": -1.84, "RPBE": -0.61}, {"member": "iPr-dad*, 1 in the cell, or 0.6 a nm² (iPr-dad is 1,4-diisopropyl-1,4-diazabutadiene, C8H16N2)", "note": "Its own record lists doubts.", "rev-vdW-DF2": -2.37, "r²SCAN+rVV10": -2.58, "optB88-vdW": -2.29, "RPBE": -0.86}, {"member": "iPr-amd*, 2 in the cell, or 1.3 a nm² (iPr-amd is N,N'-diisopropylacetamidinate, C8H17N2)", "note": "Its own record lists doubts.", "rev-vdW-DF2": -1.9, "r²SCAN+rVV10": -2.16, "optB88-vdW": -1.87, "RPBE": 0.03}, {"member": "(Cp)*, 3 in the cell, or 1.9 a nm² (Cp is cyclopentadienyl, C5H5)", "note": "Its own record lists doubts.", "rev-vdW-DF2": -2.09, "r²SCAN+rVV10": -2.28, "optB88-vdW": -2.05, "RPBE": -0.65}, {"member": "(EtCp)*, 3 in the cell, or 1.9 a nm² (EtCp is ethylcyclopentadienyl, C7H9)", "note": "Its own record lists doubts.", "rev-vdW-DF2": -2.14, "r²SCAN+rVV10": -2.31, "optB88-vdW": -2.12, "RPBE": -0.74}, {"member": "acac*, 4 in the cell, or 2.6 a nm² (acac is acetylacetonate, C5H7O2)", "note": "Its own record lists doubts.", "rev-vdW-DF2": -0.92, "r²SCAN+rVV10": -0.99, "optB88-vdW": -1.07, "RPBE": 0.36}, {"member": "Me-amd*, 5 in the cell, or 3.2 a nm² (Me-amd is N,N'-dimethylacetamidinate, C4H9N2)", "note": "Its own record lists doubts. ", "rev-vdW-DF2": -0.08, "r²SCAN+rVV10": -0.32, "optB88-vdW": 0.02, "RPBE": 2.45}, {"member": "CH2CHCH2*, 4 in the cell, or 3.4 a nm²", "note": "Its own record lists doubts. ", "rev-vdW-DF2": -1.49, "optB88-vdW": -1.41, "RPBE": 0.48}, {"member": "CO*, 4 in the cell, or 3.4 a nm²", "note": "Its own record lists doubts.", "rev-vdW-DF2": -2.12, "r²SCAN+rVV10": -2.34, "optB88-vdW": -2.07, "RPBE": -0.87}, {"member": "PF3*, 5 in the cell, or 4.3 a nm²", "note": "Its own record lists doubts.", "rev-vdW-DF2": -0.58, "r²SCAN+rVV10": -0.91, "optB88-vdW": -0.58, "RPBE": 1.41}, {"member": "I*, 6 in the cell, or 5.1 a nm²", "note": "Its own record lists doubts. ", "rev-vdW-DF2": -0.05, "r²SCAN+rVV10": -0.08, "optB88-vdW": 0.09, "RPBE": 1.86}, {"member": "Cl*, 10 in the cell, or 8.5 a nm²", "note": "Its own record lists doubts. ", "rev-vdW-DF2": 1.29, "r²SCAN+rVV10": 1.18, "optB88-vdW": 1.64, "RPBE": 3.37}, {"member": "Si*, 16 in the cell, or 13.7 a nm²", "note": "Its own record lists doubts.", "rev-vdW-DF2": -0.29, "r²SCAN+rVV10": -0.22, "optB88-vdW": -0.32, "RPBE": 0.71}, {"member": "Co*, 24 in the cell, or 20.5 a nm²", "note": "The saddle's mode hardly changes the reacting Si–H distance, so it's mainly another motion, such as a turn, a slide or an approach to the slab. Its own record lists doubts.", "rev-vdW-DF2": -1.4, "optB88-vdW": -1.36, "RPBE": 0.08}]}]}